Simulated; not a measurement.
{"formula": "AgO", "space_group": "I4_1/a", "property": "Seebeck coefficient against doping and temperature", "of": {"carriers": "holes"}, "method": {"name": "Boltzmann equation at a constant relaxation time, on HSE06's bands with spin–orbit coupling, as our own script fitted them to its levels and r²SCAN's", "program": "The DFT code and BoltzTraP2 26.3.1", "known_error": "In our tests on 16 doped crystals with gaps under 1 eV in r²SCAN, it missed 66 measured coefficients by 20 μV/K in the median, and nine in ten by under 70."}, "notes": ["BoltzTraP2 interpolated the bands from 351 k-points that symmetry leaves distinct, and misses further points near the edges by about 2 meV.", "Each mass is that of one parabolic band with as many holes and the same conductivity or Seebeck coefficient. Those are of the holes alone, and count the undoped crystal's own among them.", "The values without an axis are for grains of all orientations side by side.", "While one sign of carrier conducts, the coefficient depends on how the relaxation time changes with energy, and not on its length. The second set of values has scattering in proportion to the density of states, which in doped crystals missed measurements by more, nearly always falling short, and sometimes had the wrong sign.", "Doping only moves the Fermi level in the static crystal's bands, which is crude at 10²¹ per cm³. Phonon drag and polarons are left out, and whether the crystal can be so doped or so heated isn't calculated."], "caution": "Some of these results are doubtful; see the notes after them.", "structure": {"origin_choice": 2, "cell": {"a": 6.829, "c": 9.225}, "sites": [["Ag", "8c", 0, 0, 0], ["Ag", "8d", 0, 0, 0.5], ["O", "16f", 0.0836, 0.009, 0.2112]], "relaxed_in": "r²SCAN", "starting_structure": "a measured one from the Crystallography Open Database"}, "values": {"net_doping_per_cm3": [1e+18, 1e+19, 1e+20, 1e+21], "seebeck_coefficient_microvolt_per_K": {"300 K": [644, 447, 254, 101], "600 K": [730, 544, 347, 163], "900 K": [44, 511, 393, 202]}, "seebeck_coefficient_with_scattering_by_density_of_states_microvolt_per_K": {"300 K": [575, 378, 194, 67], "600 K": [661, 480, 286, 116], "900 K": [-140, 412, 336, 152]}, "seebeck_coefficient_by_axis_microvolt_per_K": {"a": {"300 K": [650, 452, 260, 101], "600 K": [738, 543, 346, 158], "900 K": [387, 557, 388, 194]}, "c": {"300 K": [628, 430, 239, 103], "600 K": [706, 546, 351, 179], "900 K": [-310, 392, 411, 226]}}, "conductivity_over_relaxation_time_1e18_per_ohm_m_s": {"300 K": [0.019, 0.19, 1.9, 20], "600 K": [0.019, 0.19, 1.9, 19], "900 K": [0.093, 0.2, 1.8, 18]}, "conductivity_over_relaxation_time_by_axis_1e18_per_ohm_m_s": {"a": {"300 K": [0.021, 0.21, 2.1, 23], "600 K": [0.022, 0.22, 2.2, 22], "900 K": [0.071, 0.22, 2.1, 20]}, "c": {"300 K": [0.014, 0.14, 1.4, 13], "600 K": [0.014, 0.14, 1.3, 13], "900 K": [0.14, 0.17, 1.4, 14]}}, "undoped_seebeck_coefficient_microvolt_per_K": {"600 K": -177, "900 K": -99}, "undoped_seebeck_coefficient_with_scattering_by_density_of_states_microvolt_per_K": {"600 K": -347, "900 K": -256}, "undoped_seebeck_coefficient_by_axis_microvolt_per_K": {"a": {"600 K": 375, "900 K": 278}, "c": {"600 K": -608, "900 K": -404}}, "undoped_conductivity_over_relaxation_time_1e18_per_ohm_m_s": {"600 K": 0.0031, "900 K": 0.095}, "undoped_conductivity_over_relaxation_time_by_axis_1e18_per_ohm_m_s": {"a": {"600 K": 0.002, "900 K": 0.064}, "c": {"600 K": 0.0052, "900 K": 0.16}}, "undoped_carriers_of_each_sign_per_cm3": {"600 K": 6.3e+16, "900 K": 2.1e+18}, "fermi_level_below_the_valence_band_top_eV": {"300 K": [-0.12, -0.06, 0.01, 0.12], "600 K": [-0.3, -0.18, -0.06, 0.09], "900 K": [-0.43, -0.33, -0.15, 0.06]}, "conductivity_mass_in_electron_masses": {"300 K": [1.5, 1.5, 1.5, 1.4], "600 K": [1.5, 1.5, 1.5, 1.5], "900 K": [1.5, 1.5, 1.5, 1.6]}, "seebeck_mass_in_electron_masses": {"300 K": [3.2, 3.2, 3.3, 3.6], "600 K": [3.4, 3.4, 3.4, 3.5], "900 K": [3.3, 3.3, 3.3, 3.3]}, "highest_power_factor_over_relaxation_time_1e10_W_per_m_K2_s": {"300 K": 20, "600 K": 51, "900 K": 73}, "doping_at_that_power_factor_per_cm3": {"300 K": 9e+20, "600 K": 1e+21, "900 K": 1e+21}, "seebeck_coefficient_at_that_power_factor_microvolt_per_K": {"300 K": 105, "600 K": 163, "900 K": 202}, "gap_of_these_bands_eV": 0.89}, "ground_state": {"method": "r²SCAN", "program": "dft", "energy_above_hull_meV_per_atom": 0, "magnetic_order": "none"}, "notes_on_the_results": {"notes": ["The bands are r²SCAN's, corrected by a fit to HSE06's own levels at 47 k-points. Near the edges the fit misses a point that is left out of it by about 8 meV, on average.", "The bands have a gap of 0.89 eV, against a gap of 0.23 eV in r²SCAN with spin–orbit coupling. HSE06 was made self-consistent on a thin k-mesh, which can widen a narrow gap by about 0.05 eV.", "Within 0.3 eV of their top, the valence bands have maxima at Γ (one valley), at Γ (one valley, 0.02 eV lower) and at Γ (one valley, 0.09 eV lower).", "The undoped crystal's own electrons and holes change the coefficient by 10 μV/K or more up to 10¹⁸ per cm³ at 600 K and up to 10¹⁹ at 900 K, and the second set's often at heavier doping and lower temperature too. Those values hang on the gap, and on giving electrons and holes the same relaxation time.", "The undoped values hang on the gap, and the coefficient above all on the assumption that electrons and holes have the same relaxation time. At 600 K they hold only for a perfect crystal, since a real one's defects can outnumber so few carriers. At 300 K the gap is too wide for the sums to give them.", "The highest power factor is sought among the dopings of 10¹⁷ to 10²¹ per cm³ that give the coefficient the carriers' own sign, and leave the Fermi level within 0.5 eV of the gap. At 600 and 900 K it is still rising at one of those limits.", "The remaining notes are on the crystal's structure and ground state.", "In r²SCAN, a gap as narrow as this crystal's is often half the real one, or less."]}, "run_times": {"this_property": ["r²SCAN+SOC single point with band energies, 10 runs (16 atoms, 108 k-points): from 14 s (bands at 5 k-points) to 51 s (bands at 75 k-points) on 16 vCPUs (AMD EPYC), summing to 5.1 min.", "Gaussian-process model of a hybrid's correction to the bands, 4 runs: 2 s each on 4 vCPUs (Intel Xeon), summing to 8 s.", "HSE06+SOC single point with band energies, 4 runs (16 atoms, 16 k-points, light settings): from 91 s (bands at 9 k-points) to 1.9 min (bands at 12 k-points) on 16 vCPUs (AMD EPYC), summing to 7.0 min.", "BoltzTraP2, band interpolation and Boltzmann transport (16 atoms, 8 bands, 351 irreducible k-points): 5 s on 4 vCPUs (Intel Xeon).", "BoltzTraP2, band interpolation and search for valleys (16 atoms, 8 bands, 351 irreducible k-points): 2 s on 4 vCPUs (Intel Xeon).", "Together these used 3.3 vCPU-hours."]}}